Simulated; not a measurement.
{"material": "amorphous Fe₆₉P₂₄Mo₇", "nominal_atomic_percent": {"Fe": 69.0, "Mo": 7.0, "P": 24.0}, "how_its_cells_were_made": "The learned potential PET-OMat-S 1.0 cooled 4 melts of about 100 atoms (starting temperature 1600 K) at 17 to 18 K/ps, with its pressure corrected to DFT's, to 45% of their starting temperature, and then to 300 K in a few ps. VASP, in r²SCAN at one k-point, with collinear spin from a ferromagnetic start, then relaxed each glass's atoms and volume at 0 K. So fast a quench leaves more disorder than a real glass has, and the composition may really crystallise or unmix.", "cell": "Number 3 of 4. One cell's values scatter about the glass's.", "atoms_in_the_cell": {"Fe": 69, "Mo": 7, "P": 24}, "structure": {"method": "A learned potential's quench, relaxed in r²SCAN by VASP.", "cubic_cell_side_angstrom": 10.621, "positions_angstrom": {"Fe": [[9.73, 7.98, 10.37], [9.1, 3.25, 3.96], [1.18, 6.69, 6.37], [2.12, 10.11, 7.64], [1.34, 2.44, 6.87], [6.72, 8.23, 10.24], [0.9, 2.34, 4.26], [4.12, 1.95, 10.58], [8.43, 7.17, 8.47], [5.29, 1.4, 2.08], [1.15, 6.3, 3.24], [6.73, 2.62, 10.27], [7.85, 5.35, 2.58], [0.07, 8.5, 2.02], [1.91, 8.87, 10.19], [0.07, 8.35, 7.89], [10.21, 3.26, 8.84], [6.36, 3.35, 6.93], [9.25, 7.09, 5.81], [4.46, 8.14, 8.89], [3.52, 6.28, 1.93], [3.01, 9.87, 4.88], [3.98, 3.62, 6.99], [5.03, 3.19, 4.33], [5.53, 0.68, 4.64], [7.69, 0.64, 3.48], [9.61, 0.87, 4.97], [3.89, 10.39, 9.47], [0.74, 6.29, 9.26], [3.21, 5.78, 7.69], [0.18, 9.05, 5.33], [6.03, 6.9, 2.03], [8.87, 7.62, 3.41], [0.16, 4.04, 2.53], [1.39, 4.91, 0.75], [8.37, 9.68, 9.05], [4.6, 10.15, 6.97], [8.65, 3.68, 0.82], [3.11, 5.71, 4.85], [7.95, 9.28, 4.8], [7.13, 2.89, 2.7], [5.91, 10.59, 0.18], [6.73, 7.02, 4.62], [0.58, 10.52, 0.96], [2.73, 4.13, 2.97], [3.06, 0.14, 1.12], [7.74, 4.34, 8.67], [5.24, 5.58, 6.06], [8.54, 9.81, 1.15], [3.97, 7.78, 6.38], [7.4, 5.75, 0.04], [1.94, 2.21, 1.63], [4.41, 8.55, 0.9], [9.73, 5.43, 7.49], [4.38, 7.76, 3.76], [6.49, 9.18, 2.63], [7.13, 4.53, 4.78], [0.61, 4.58, 5.17], [5.55, 1.55, 8.4], [3.51, 1.42, 5.96], [1.58, 1.1, 9.66], [9.26, 1.21, 10.15], [5.93, 6.25, 8.31], [1.26, 0.11, 3.31], [6.73, 8.18, 7.04], [2.39, 8.66, 2.46], [9.92, 6.1, 1.38], [3.27, 1.57, 3.52], [3.05, 6.38, 10.06]], "Mo": [[2.29, 3.68, 9.23], [9.14, 3.06, 6.47], [5.54, 4.31, 1.54], [10.13, 0.66, 7.52], [4.94, 4.26, 9.39], [7.34, 0.47, 6.72], [9.85, 1.59, 2.23]], "P": [[0.01, 10.0, 9.49], [2.14, 7.84, 4.67], [5.15, 5.48, 3.65], [8.92, 9.22, 6.81], [6.11, 9.86, 8.62], [8.06, 2.02, 8.43], [1.23, 0.48, 5.68], [9.59, 5.52, 4.02], [3.31, 1.7, 8.25], [5.2, 6.43, 10.6], [9.63, 9.93, 3.3], [4.27, 10.04, 2.89], [7.61, 1.24, 1.2], [8.08, 7.58, 1.36], [1.13, 4.62, 7.4], [1.45, 7.1, 0.97], [5.66, 9.07, 5.21], [0.26, 2.77, 0.3], [7.24, 2.27, 5.01], [3.37, 3.95, 0.77], [7.54, 5.7, 6.71], [2.28, 7.78, 8.17], [2.73, 3.43, 5.11], [9.43, 5.37, 9.81]]}}, "density": {"method": "The volume that VASP's r²SCAN gave after the learned potential's quench.", "known_error": "Against 31 measured amorphous metals it was 3% high on average, and its root-mean-square error in a change was 9%.", "g_per_cm3": 7.3}}